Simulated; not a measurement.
{"formula": "V2MoRu3", "space_group": "P4/mmm", "property": "electric field gradients and quadrupole couplings", "method": {"name": "r²SCAN", "program": "dft", "known_error": "In our tests on 74 crystals, none a known magnet or with a U, 83 quadrupole couplings lay typically 10% from the measured ones, but small ones can be far off, and in four salts with nearly degenerate d orbitals Fe's Mössbauer splittings were mostly 1.6 to 3 times too large."}, "notes": ["The gradients are for atoms at rest. Vzz is the tensor's principal value of largest size. A coupling is the size of eQVzz/h, for the isotope's tabulated quadrupole moment Q (Stone, IAEA, INDC(NDS)-0833, 2021). A site's number counts its element's sites in the structure's order.", "The gradients are those of the magnetic state, whose order, uneven filling of the orbitals or slight distortion can give a site a gradient or an asymmetry that the structure's symmetry forbids. Where it makes a site's atoms differ, the largest is given. An NQR line leaves out the hyperfine field of that order, which would split it."], "caution": "Some of these results are doubtful; see the notes after them.", "structure": {"cell": {"a": 2.903, "c": 9.844}, "sites": [["V", "2g", 0, 0, 0.3397], ["Mo", "1a", 0, 0, 0], ["Ru", "1d", 0.5, 0.5, 0.5], ["Ru", "2h", 0.5, 0.5, 0.1946]], "relaxed_in": "r²SCAN", "starting_structure": "a calculated one from the Alexandria database"}, "values": {"sites": {"V": {"Vzz_1e21_V_per_m2": 1.4, "asymmetry": 0.0, "Vzz_axis": "along c", "isotope": "51V", "quadrupole_coupling_size_MHz": 1.76, "highest_NQR_line_MHz": 0.378}, "Mo": {"Vzz_1e21_V_per_m2": null}, "Ru1": {"Vzz_1e21_V_per_m2": 3.19, "asymmetry": 0.0, "isotope": "101Ru", "quadrupole_coupling_size_MHz": 35.5, "highest_NQR_line_MHz": 10.7}, "Ru2": {"Vzz_1e21_V_per_m2": -0.81, "asymmetry": 0.0, "isotope": "101Ru", "quadrupole_coupling_size_MHz": 9.0, "highest_NQR_line_MHz": 2.7}}}, "ground_state": {"method": "r²SCAN", "program": "dft", "energy_above_hull_meV_per_atom": 77, "magnetic_order": "ferromagnetic", "kind_of_order_is_decided_in_this_method": false}, "notes_on_the_results": {"notes": ["In 10²¹ V/m², Vzz comes out as +0.12 (asymmetry 0.00) at Mo. That isn't given as a value, since it changes much with the k-points.", "By Löwdin's projections, V's d orbitals hold 3.82 electrons, and dxy + dx²−y² − (dxz + dyz)/2 − dz² is +0.05, with z along the axis of Vzz. These counts move charge from anions to cations, so they compare only between sites with like neighbours, and to about 0.03 electron. A positive imbalance makes Vzz more positive, but uneven p orbitals, which aren't counted, often outweigh it.", "At Ru1 and Ru2, a coarser mesh of k-points may change the gradient by up to a quarter, or by 0.04 × 10²¹ V/m² where it is small.", "The remaining notes are on the crystal's structure and ground state.", "The magnetic order is undecided, since the lowest states are too close to rank with confidence. DFT often gives a metal weak moments that the real one lacks, so this one's may not be real."]}, "run_times": {"this_property": ["r²SCAN single point with electric field gradients, 2 runs (6 atoms, spin-polarised): 38 s (2,312 k-points) and 61 s (4,704 k-points) on 16 vCPUs (AMD EPYC).", "r²SCAN single point (6 atoms, 1,152 k-points, spin-polarised): 72 s on 4 vCPUs (AMD EPYC).", "Together these used 31 vCPU-minutes."]}}